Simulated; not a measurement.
{"formula": "LaCo4Ge4", "space_group": "I4/m", "property": "magnetocrystalline anisotropy and orbital moments", "method": {"name": "r²SCAN with spin–orbit coupling, in the projected form, by second variation, summed by tetrahedra, without the spins' canting", "program": "dft", "known_error": "On 20 ferromagnetic metals in our tests, given their measured structures and orders, it had the measured easy direction for 16 and the anisotropy constant within a factor of two for 10, but another order can reverse its sign. r²SCAN has no unique form for spins that can tilt. On 60 random magnets with small cells, in the DFT code but with smearing, older PAW data and coarser k-meshes, the spin–orbit part in its multicollinear form, which we trust less, differed from the projected form's by a median of 21%, and had the other sign for 6."}, "notes": ["The anisotropy is for 0 K, and includes the dipolar energy. We haven't tested the orbital moments against measurements.", "The remaining notes are on the crystal's structure and ground state.", "r²SCAN puts the magnetic metals Cr, Fe and Co too low in energy beside many of their compounds, so one that has been made can seem unstable, most of all where that element is among its competing phases.", "r²SCAN can give a metal moments that are too large, or that the real one lacks, and can choose the wrong order."], "values": {"anisotropy_constant_MJ_per_m3": 0.24, "anisotropy_energy_meV_per_magnetic_atom": 0.053, "easy_axis": "c", "direction_is_clear_of_the_k_point_error": true, "orbital_moments_μB": {"spins along c": {"Co": 0.041}, "spins along a": {"Co": 0.038}}}, "structure": {"cell": {"a": 7.994, "c": 4.395}, "sites": [["La", "2a", 0, 0, 0], ["Co", "8h", 0.1019, 0.3833, 0], ["Ge", "8h", 0.2114, 0.6539, 0]], "relaxed_in": "r²SCAN", "starting_structure": "a calculated one from the Alexandria database"}, "ground_state": {"method": "r²SCAN", "program": "dft", "energy_above_hull_meV_per_atom": 83, "magnetic_order": "antiferromagnetic"}, "notes_on_the_results": {"notes": ["In the calculated order, spins are parallel out to 2.81 Å, and opposed in all of the Co–Co pairs at 3.87 Å and in none at 4.39 Å. The real crystal's pattern can be another.", "Spin–orbit coupling is added to the collinear state by second variation. In r²SCAN the spin moments within atomic spheres are Co ±1.02 μB.", "The easy axis is c. Spins at right angles to it, along a, cost 0.053 meV per magnetic atom more, so K = 0.241 MJ/m³, to within about 0.011 from the k-points and how they are summed.", "In meV per magnetic atom, the energy along a less that along c is made of +0.044 from spin–orbit coupling in second variation with smearing, +0.002 from removing the smearing and +0.007 from the dipolar fields between the atoms (without a sample's shape). Half the change in each element's spin–orbit energy is La −0.012, Co +0.051, Ge +0.004. That splits what two elements cause together equally between them, and would add up to the first part if second order were exact.", "Orbital moments are means over a site's atoms, projected on orthogonalised (Löwdin) atomic orbitals, in second variation, and positive where parallel to the atom's spin.", "The dipolar part is summed over the spin density of the run without spin–orbit coupling. It leaves out each atom's field on itself, taking an atom to be all the points that lie nearest to it.", "In its projected form, r²SCAN sees the spin density only along the direction that is being tested, so a tilt of the spins away from that direction has no exchange field. Symmetry lets the spins cant when they lie along some of these directions. The projected form leaves out the energy of that canting, which can exceed the whole anisotropy, and reverse its sign.", "The finest k-mesh has 1,800 points. The directions' energies are summed on it by tetrahedra, which have no smearing but converge more slowly with the k-mesh. The density, the spin and orbital moments and the elements' shares have a Gaussian smearing of 0.1 eV. The PAW data and the cutoff, of 561 eV, are the defaults of the DFT code."]}, "run_times": {"this_property": ["r²SCAN single point (18 atoms, 225 k-points, spin-polarised): 20 s on 8 vCPUs (Intel Xeon).", "NumPy and SciPy, dipolar sum over the spin density: 6 s on 8 vCPUs (Intel Xeon).", "r²SCAN single point with force-theorem magnetic anisotropy, continued from the converged state (18 atoms, 225 k-points, 1,800-point k-mesh for the non-self-consistent bands, spin-polarised): 8.0 min on 8 vCPUs (Intel Xeon).", "Together these used 68 vCPU-minutes."]}}